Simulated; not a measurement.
{"material": "Hf0.75Zr0.25O2 with La on 6.25% of the cation sites and compensating vacancies on 1.56% of the O sites, stress-free", "series": ["Fluorite oxides with 2 La on cation sites and 1 anion vacancy, in a cell of 32 formula units, stress-free: the host changes", "Hf0.75Zr0.25O2 with 2 X on cation sites and 1 anion vacancy, in a cell of 32 formula units, stress-free: the element X changes", "Hf0.75Zr0.25O2 with 2n La on cation sites and n anion vacancies, in a cell of 32 formula units, stress-free: the number n changes"], "method": "Plane-wave PAW DFT in our DFT code, with static nuclei, in a neutral periodic cell of 32 formula units, Hf23Zr7La2O63. Structures were searched with the learned potential PET-MAD, which also proposed the steps, and relaxed on r²SCAN+rVV10's forces at the k-point (¼, ¼, ¼). Values in r²SCAN, PBEsol and LDA are each relaxed again in that functional, on its own lattice, and HSE06's are single points on the r²SCAN+rVV10 structures. Energies, gaps and charges are taken on four k-points that include Γ, after a search for lower electronic states, which also tries spin in the main method, and in the others if the gap is narrow. A gap is between the last filled and the first empty level there, a defect's included. The smooth cutoff is centred at 570 eV, or 510 eV in HSE06. The cell's edges are free and its angles held, but for the monoclinic phase's own. The polar phase's long axis is a, its polar and spacer layers alternate along b, and its polar axis is c. Space groups are those of the pure oxides. Each phase was tested for a plateau by relaxing its atoms further, towards 0.001 eV/Å, and then its cell if they moved, and any fall of over 0.5 meV per formula unit was kept. The cations are in one fixed quasi-random arrangement. Coordinations are Hoppe's effective ones, with their weighted bond lengths. PET-MAD tried each compensating vacancy or guest anion on each site in turn, separately in each stress-free phase. The search for the tetragonal phase leans against forms in which Hf and Zr lose their eighth bond, and of two searches for a sevenfold phase, one that keeps it whole is preferred to one that half collapses. Two cells' levels are lined up by the mean electrostatic potential at their O atoms. There is no vibrational, surface or interface energy.", "known_errors": ["The checks against measurements give mean differences, for r²SCAN+rVV10 unless another method is named. Our marks were set beforehand. A value's is in brackets, and changes between compositions or stresses have to be within 50% of their size, with 80% going the right way.", "The polar phase's lattice constants, against measured ones of HfO2 with Ce, Y or Zr and of ZrO2: 0.6% off on 16 values (mark 1%). This met our marks.", "The HSE06 gap, against a film of Hf0.5Zr0.5O2: 6% too high on 1 value (mark 10%). This met our marks.", "The tetragonal phase's energy over the monoclinic's at 0 K, against the heats of that change in hot HfO2 and ZrO2: 28% too high on 2 values (mark 30%); the change is 98% off. This missed our marks.", "Whether the dopants with which one lab found a high remanent polarisation (Y, La, Sr, Ba, Nd, Sm and Er) favour polar over monoclinic HfO2, at 6.25%, more than those with a low one (Al, Ga, In, Mg, Co and Ni): 42 of 42 pairs go the right way. This met our marks. The order within either group wasn't tested.", "Which way HfO2's phases move with more Y, Sr, Ba, Mg or Ce, against experiment: 5 of 6 go the right way. This met our marks. The wrong one is Mg's.", "Other dopants weren't checked, nor the effects of vacancies or strain.", "VASP's r²SCAN+rVV10 differs by 6% on 23 energies (of 36 meV per formula unit on average).", "In undoped crystals, on 33 energies (of 47 meV per formula unit on average), the differences from the RPA are 6% for r²SCAN+rVV10, 33% for r²SCAN, 13% for PBEsol, 35% for LDA and 50% for HSE06.", "A doped cell's stress-free phases are searched twice, the second time harder. So a lower form may remain.", "Another quasi-random arrangement of the dopants changed 84 energies between phases by 24% on average, and 28 meV per formula unit at most."], "doubts": ["Some of these results are doubtful; see the notes after them."], "energy_over_the_polar_phase_meV_per_formula_unit": {"monoclinic (P2₁/c)": {"r²SCAN+rVV10": -14.0, "r²SCAN": -28.9, "PBEsol": -30.0, "LDA": -18.3, "HSE06": -36.8, "methods_agree_on_the_sign": "yes"}, "antipolar orthorhombic (Pbca)": {"r²SCAN+rVV10": -10.8, "r²SCAN": -7.1, "PBEsol": -8.1, "LDA": -10.2, "HSE06": -4.3, "methods_agree_on_the_sign": "yes"}, "tetragonal (P4₂/nmc)": {"r²SCAN+rVV10": 29.6, "r²SCAN": 30.2, "PBEsol": 25.7, "LDA": 20.1, "HSE06": 26.5, "methods_agree_on_the_sign": "yes"}, "non-polar orthorhombic (Pbcn)": {"r²SCAN+rVV10": 87.0, "r²SCAN": 48.6, "PBEsol": 82.9, "HSE06": 30.3, "methods_agree_on_the_sign": "yes among these, but there is no value in LDA"}}, "lowest_of_these": {"r²SCAN+rVV10": "monoclinic", "r²SCAN": "monoclinic", "PBEsol": "monoclinic", "LDA": "monoclinic", "HSE06": "monoclinic"}, "r²SCAN+rVV10_over_the_polar_phase_in_two_other_quasi_random_arrangements_searched_once_meV_per_formula_unit": [{"monoclinic": -20.9, "antipolar": -24.6, "tetragonal": 23.0, "Pbcn": 65.1}, {"monoclinic": -17.0, "antipolar": -15.0, "Pbcn": 74.3}], "changes": {"from": "Hf0.75Zr0.25O2, stress-free", "the monoclinic (P2₁/c) phase's energy over the polar phase's, in meV per formula unit": {"r²SCAN+rVV10": 27.5, "r²SCAN": 29.8, "PBEsol": 28.6, "LDA": 28.5, "HSE06": 30.7, "methods_agree_on_the_sign": "yes"}, "the antipolar orthorhombic (Pbca) phase's energy over the polar phase's, in meV per formula unit": {"r²SCAN+rVV10": 7.5, "r²SCAN": 7.4, "PBEsol": 7.3, "LDA": 7.1, "HSE06": 7.7, "methods_agree_on_the_sign": "yes"}, "the tetragonal (P4₂/nmc) phase's energy over the polar phase's, in meV per formula unit": {"r²SCAN+rVV10": -37.9, "r²SCAN": -39.2, "PBEsol": -37.1, "LDA": -33.6, "HSE06": -39.1, "methods_agree_on_the_sign": "yes"}, "the non-polar orthorhombic (Pbcn) phase's energy over the polar phase's, in meV per formula unit": {"r²SCAN+rVV10": 9.7, "r²SCAN": 15.0, "PBEsol": 8.7, "HSE06": 22.9, "methods_agree_on_the_sign": "yes among these, but there is no value in LDA"}, "the polar phase's gap, in eV": {"r²SCAN+rVV10": -0.68, "r²SCAN": -0.62, "PBEsol": -0.6, "LDA": -0.64, "HSE06": -0.75, "methods_agree_on_the_sign": "yes"}, "the polar phase's last filled and first empty levels, in eV": {"HSE06": [0.01, -0.74]}}, "phases": {"polar orthorhombic (Pca2₁)": {"search": "PET-MAD relaxed 91 starts, of which 91 kept this phase, and r²SCAN+rVV10 refined 12.", "r²SCAN+rVV10": {"a_b_c_A": [5.272, 5.055, 5.098], "volume_per_cation_site_A3": 33.96, "by_element": {"La": {"coordination": 6.5, "bond_A": 2.39, "bader_charge_e": 2.14}, "Hf": {"coordination": 6.7, "bond_A": 2.131, "bader_charge_e": 2.73}, "Zr": {"coordination": 6.5, "bond_A": 2.139, "bader_charge_e": 2.68}, "O": {"coordination": 3.3, "bond_A": 2.137, "bader_charge_e": -1.36}}, "mean_anion_shifts_from_fluorite_A": {"tetragonal_along_a": 0.35, "polar_along_c": 0.277, "antipolar_along_c": 0.278}, "rms_shift_from_the_pure_phase_A": 0.13}, "r²SCAN": {"a_b_c_A": [5.289, 5.066, 5.114]}, "PBEsol": {"a_b_c_A": [5.265, 5.052, 5.094]}, "LDA": {"a_b_c_A": [5.218, 5.012, 5.05]}, "gap_eV": {"r²SCAN+rVV10": 4.0, "r²SCAN": 4.05, "PBEsol": 3.52, "LDA": 3.5, "HSE06": 5.07}, "lowest_sites_found": [{"what": "anion vacancy", "bonded_sites": ["Hf", "Hf", "La"], "nearest_dopant_A": 2.0}]}, "monoclinic (P2₁/c)": {"search": "PET-MAD relaxed 91 starts, of which 91 kept this phase, and r²SCAN+rVV10 refined 16.", "r²SCAN+rVV10": {"a_b_c_A": [5.274, 5.118, 5.238], "angles_deg": [90.0, 90.0, 98.6], "volume_per_cation_site_A3": 34.94, "by_element": {"La": {"coordination": 6.1, "bond_A": 2.359, "bader_charge_e": 2.13}, "Hf": {"coordination": 6.7, "bond_A": 2.129, "bader_charge_e": 2.72}, "Zr": {"coordination": 6.5, "bond_A": 2.137, "bader_charge_e": 2.67}, "O": {"coordination": 3.4, "bond_A": 2.137, "bader_charge_e": -1.36}}}, "r²SCAN": {"a_b_c_A": [5.317, 5.146, 5.236], "angles_deg": [90.0, 90.0, 98.9]}, "PBEsol": {"a_b_c_A": [5.29, 5.127, 5.225], "angles_deg": [90.0, 90.0, 99.1]}, "LDA": {"a_b_c_A": [5.228, 5.078, 5.191], "angles_deg": [90.0, 90.0, 98.9]}, "gap_eV": {"r²SCAN+rVV10": 3.98, "r²SCAN": 3.99, "PBEsol": 3.48, "LDA": 3.46, "HSE06": 5.03}, "last_filled_and_first_empty_levels'_shifts_from_the_polar_phase_eV": {"HSE06": [0.0, -0.05]}, "lowest_sites_found": [{"what": "anion vacancy", "bonded_sites": ["Hf", "La", "Zr"], "nearest_dopant_A": 2.1}]}, "antipolar orthorhombic (Pbca)": {"search": "PET-MAD relaxed 91 starts, of which 91 kept this phase, and r²SCAN+rVV10 refined 7.", "r²SCAN+rVV10": {"a_b_c_A": [5.26, 5.029, 5.1], "volume_per_cation_site_A3": 33.73, "by_element": {"La": {"coordination": 6.5, "bond_A": 2.386, "bader_charge_e": 2.14}, "Hf": {"coordination": 6.7, "bond_A": 2.132, "bader_charge_e": 2.73}, "Zr": {"coordination": 6.7, "bond_A": 2.149, "bader_charge_e": 2.68}, "O": {"coordination": 3.4, "bond_A": 2.14, "bader_charge_e": -1.36}}}, "r²SCAN": {"a_b_c_A": [5.271, 5.045, 5.116]}, "PBEsol": {"a_b_c_A": [5.254, 5.027, 5.096]}, "LDA": {"a_b_c_A": [5.213, 4.986, 5.051]}, "gap_eV": {"r²SCAN+rVV10": 4.12, "r²SCAN": 4.18, "PBEsol": 3.64, "LDA": 3.6, "HSE06": 5.19}, "last_filled_and_first_empty_levels'_shifts_from_the_polar_phase_eV": {"HSE06": [-0.03, 0.09]}, "lowest_sites_found": [{"what": "anion vacancy", "bonded_sites": ["Hf", "Hf", "La"], "nearest_dopant_A": 2.0}]}, "tetragonal (P4₂/nmc)": {"search": "PET-MAD relaxed 147 starts, of which 132 kept this phase, and r²SCAN+rVV10 refined 18.", "r²SCAN+rVV10": {"a_b_c_A": [5.193, 5.109, 5.108], "volume_per_cation_site_A3": 33.88, "by_element": {"La": {"coordination": 7.1, "bond_A": 2.42, "bader_charge_e": 2.15}, "Hf": {"coordination": 6.5, "bond_A": 2.13, "bader_charge_e": 2.73}, "Zr": {"coordination": 6.7, "bond_A": 2.149, "bader_charge_e": 2.69}, "O": {"coordination": 3.3, "bond_A": 2.143, "bader_charge_e": -1.36}}, "rms_shift_from_the_pure_phase_A": 0.29, "share_of_Hf_and_Zr_with_eight_bonds_of_those_that_vacancies_allow": 0.46}, "r²SCAN": {"a_b_c_A": [5.216, 5.122, 5.12]}, "PBEsol": {"a_b_c_A": [5.18, 5.106, 5.106]}, "LDA": {"a_b_c_A": [5.124, 5.065, 5.064]}, "gap_eV": {"r²SCAN+rVV10": 4.26, "r²SCAN": 4.3, "PBEsol": 3.8, "LDA": 3.78, "HSE06": 5.41}, "last_filled_and_first_empty_levels'_shifts_from_the_polar_phase_eV": {"HSE06": [0.06, 0.39]}, "lowest_sites_found": [{"what": "anion vacancy", "bonded_sites": ["Hf", "La", "Zr", "Zr"], "nearest_dopant_A": 2.1}]}, "non-polar orthorhombic (Pbcn)": {"search": "PET-MAD relaxed 91 starts, of which 90 kept this phase, and r²SCAN+rVV10 refined 10.", "r²SCAN+rVV10": {"a_b_c_A": [5.627, 4.999, 5.21], "volume_per_cation_site_A3": 36.64, "by_element": {"La": {"coordination": 6.1, "bond_A": 2.386, "bader_charge_e": 2.16}, "Hf": {"coordination": 5.7, "bond_A": 2.084, "bader_charge_e": 2.73}, "Zr": {"coordination": 5.5, "bond_A": 2.082, "bader_charge_e": 2.69}, "O": {"coordination": 2.8, "bond_A": 2.09, "bader_charge_e": -1.36}}}, "r²SCAN": {"a_b_c_A": [5.717, 4.98, 5.248]}, "PBEsol": {"a_b_c_A": [5.629, 4.995, 5.205]}, "gap_eV": {"r²SCAN+rVV10": 3.85, "r²SCAN": 3.86, "PBEsol": 3.49, "HSE06": 4.91}, "last_filled_and_first_empty_levels'_shifts_from_the_polar_phase_eV": {"HSE06": [-0.19, -0.35]}, "lowest_sites_found": [{"what": "anion vacancy", "bonded_sites": ["Hf", "La", "Zr"], "nearest_dopant_A": 2.0}]}}, "r²SCAN+rVV10_structure_of_the_polar_phase": {"cell_A": [[10.544, 0.0, 0.0], [0.0, 10.109, 0.0], [0.0, 0.0, 10.196]], "fractional_positions": {"La": "0.0071 0.0004 0.0057; 0.2472 0.4920 0.2480", "Hf": "0.0157 0.0097 0.4995; 0.9801 0.2435 0.7515; 0.0164 0.5108 0.5031; 0.9868 0.7402 0.2528; 0.2333 0.0059 0.7439; 0.2619 0.2322 0.9811; 0.2641 0.2394 0.5073; 0.2330 0.5096 0.7505; 0.2660 0.7437 0.5005; 0.5165 0.0087 0.0016; 0.5020 0.2360 0.2597; 0.4848 0.2423 0.7521; 0.5139 0.5110 0.9941; 0.5137 0.5132 0.4966; 0.4857 0.7477 0.2480; 0.4832 0.7419 0.7489; 0.7393 0.0089 0.2502; 0.7326 0.0088 0.7510; 0.7616 0.2460 0.0003; 0.7669 0.2424 0.5042; 0.7300 0.5090 0.7462; 0.7649 0.7372 0.9955; 0.7660 0.7439 0.5000", "Zr": "0.9798 0.2475 0.2551; 0.0116 0.5114 0.9994; 0.9821 0.7382 0.7449; 0.2371 0.0150 0.2572; 0.2669 0.7427 0.9969; 0.5171 0.0060 0.5032; 0.7328 0.5147 0.2511", "O": "0.1476 0.1651 0.1335; 0.1160 0.1506 0.3789; 0.1306 0.1444 0.6240; 0.1252 0.1540 0.8648; 0.0493 0.4153 0.1829; 0.1742 0.4050 0.4528; 0.0622 0.4146 0.6921; 0.1903 0.4152 0.9513; 0.1257 0.6621 0.1198; 0.1163 0.6471 0.3795; 0.1353 0.6434 0.6241; 0.1163 0.6390 0.8704; 0.0727 0.9160 0.2147; 0.1902 0.9194 0.4444; 0.0646 0.9103 0.6805; 0.1940 0.9044 0.9156; 0.3874 0.1403 0.1250; 0.3726 0.1133 0.3766; 0.3848 0.1088 0.6256; 0.3688 0.0983 0.8724; 0.4160 0.3543 0.4093; 0.3138 0.3373 0.6856; 0.4278 0.3426 0.9273; 0.3925 0.6214 0.1167; 0.3746 0.6204 0.3786; 0.3808 0.6037 0.6248; 0.3674 0.6059 0.8712; 0.3239 0.8566 0.1715; 0.4320 0.8485 0.4243; 0.3208 0.8404 0.6759; 0.4408 0.8405 0.9262; 0.6360 0.1443 0.1282; 0.6224 0.1430 0.3809; 0.6348 0.1458 0.6295; 0.6105 0.1447 0.8792; 0.5383 0.4106 0.1743; 0.6717 0.4046 0.4245; 0.5627 0.4084 0.6736; 0.6767 0.4092 0.9249; 0.6338 0.6435 0.1241; 0.6163 0.6480 0.3746; 0.6303 0.6444 0.6221; 0.6169 0.6459 0.8718; 0.5703 0.9148 0.1805; 0.6842 0.9087 0.4266; 0.5672 0.9093 0.6794; 0.6849 0.9134 0.9320; 0.8739 0.1225 0.1365; 0.8662 0.1059 0.3809; 0.8839 0.1067 0.6257; 0.8536 0.1185 0.8689; 0.8022 0.3486 0.1781; 0.9252 0.3460 0.4323; 0.8149 0.3428 0.6787; 0.9339 0.3373 0.9345; 0.8799 0.6113 0.1235; 0.8654 0.6083 0.3733; 0.8791 0.6047 0.6223; 0.8612 0.5933 0.8721; 0.8269 0.8504 0.1685; 0.9332 0.8393 0.4343; 0.8131 0.8417 0.6764; 0.9248 0.8191 0.9164"}}, "notes_on_the_results": {"doubts": ["The cell that is listed as tetragonal is so only on average. It has distorted with the cell's own period, and only 46% of the Hf and Zr that could have eight bonds keep them. An undistorted tetragonal phase would lie higher.", "In LDA, the Pbcn phase relaxed to a structure nearer to the polar phase. It ended 0.13 Å rms from the pure polar phase, with 0 atoms over 0.7 Å from its sites, and 7% of the way to another variant of it."]}, "run_times": ["one phase's search with PET-MAD, and its r²SCAN+rVV10 relaxations in our DFT code, 20 runs (95 atoms): 365 to 3,903 s each on 8 vCPUs (AMD EPYC, AMD EPYC 9755, Intel Xeon).", "tighter r²SCAN+rVV10 relaxations of the phases in our DFT code, 16 runs (95 atoms): 61 to 309 s each on 8 vCPUs (AMD EPYC 9755, Intel Xeon 6975P-C).", "r²SCAN+rVV10 single points in our DFT code, with a search for lower electronic states and Bader charges (95 atoms): 2,533 s on 8 vCPUs (AMD EPYC 9755).", "the phases, bands and saddle relaxed again in r²SCAN, in our DFT code, with steps from PET-MAD (95 atoms): 2,298 s on 8 vCPUs (AMD EPYC 9755).", "tighter r²SCAN relaxations of the phases in our DFT code (95 atoms): 554 s on 8 vCPUs (AMD EPYC 9755).", "r²SCAN single points in our DFT code, with a search for lower electronic states (95 atoms): 968 s on 8 vCPUs (AMD EPYC 9755).", "the phases, bands and saddle relaxed again in PBEsol, in our DFT code, with steps from PET-MAD (95 atoms): 2,020 s on 8 vCPUs (AMD EPYC 9755).", "tighter PBEsol relaxations of the phases in our DFT code (95 atoms): 421 s on 8 vCPUs (AMD EPYC 9755).", "PBEsol single points in our DFT code, with a search for lower electronic states (95 atoms): 311 s on 8 vCPUs (AMD EPYC 9755).", "the phases, bands and saddle relaxed again in LDA, in our DFT code, with steps from PET-MAD (95 atoms): 2,097 s on 8 vCPUs (AMD EPYC 9755).", "tighter LDA relaxations of the phases in our DFT code (95 atoms): 242 s on 8 vCPUs (AMD EPYC 9755).", "LDA single points in our DFT code, with a search for lower electronic states (95 atoms): 244 s on 8 vCPUs (AMD EPYC 9755).", "HSE06 single points in our DFT code, with a search for lower electronic states (95 atoms): 84 s on one H100.", "r²SCAN+rVV10 single points in our DFT code, with a search for lower electronic states, 2 runs (95 atoms): 264 to 293 s each on 8 vCPUs (AMD EPYC 9755)."]}